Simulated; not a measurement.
{"formula": "CaH2P2O7", "space_group": "C2/c", "property": "vacancy", "of": {"defect": "O vacancy", "site": ["O", "8f", 0.1949, 0.1728, 0.174], "charge": 0}, "method": {"name": "r²SCAN supercell, relaxed in a fixed cell", "program": "dft", "known_error": "In 25 pure metals the vacancy's energy was 0.3 eV from the measured one on average and up to 1.1 eV off, and O's in twelve oxides 0.8 eV and up to 1.9; no alloy or metallic compound was checked, and of magnetic compounds only two oxides, whose O vacancies were 0.3 and 0.9 eV too high."}, "notes": ["It is in a supercell of 96 atoms that repeats every 10.9 Å.", "In the compound the chemical potential of O is at most its element's, and wherever it is lower, the vacancy costs less by as much.", "Only the neutral defect was calculated, though in a crystal with a gap a charged one may cost less.", "An element's sites are numbered in the order in which the structure lists them.", "The remaining notes are on the crystal's structure and ground state.", "The gap in r²SCAN is typically 20 to 30% too narrow, by our tests."], "structure": {"cell": {"a": 7.355, "b": 8.094, "c": 9.81, "beta": 100.97}, "sites": [["Ca", "4a", 0, 0, 0], ["H", "8f", 0.2138, 0.293, 0.1509], ["P", "8f", 0.1643, 0.3849, 0.6907], ["O", "4e", 0, 0.5252, 0.25], ["O", "8f", 0.0918, 0.24, 0.6049], ["O", "8f", 0.1949, 0.1728, 0.174], ["O", "8f", 0.2433, 0.0206, 0.8755]], "relaxed_in": "r²SCAN", "starting_structure": "a calculated one from the Materials Project"}, "values": {"formation_energy_with_its_atom_put_in_its_element_eV": 3.89, "the_same_with_no_atom_moved_eV": 6.3, "element_as": "O₂ molecules", "change_of_net_moment_muB": 0.0}, "ground_state": {"method": "r²SCAN", "program": "dft", "energy_above_hull_meV_per_atom": 0, "magnetic_order": "none"}, "notes_on_the_results": {"notes": ["Of the sites that DFT relaxed, the cheapest is O3.", "Relaxing moves the nearest atom, H, by 0.74 Å inwards. The distances that shorten by 0.4 Å or more, to under 3.6 Å, are 1 H–P from 2.18 to 1.40 Å, 1 H–O from 3.05 to 2.36 Å, 1 H–O from 3.34 to 2.38 Å and 1 H–H from 4.48 to 3.48 Å.", "The crystal's gap in r²SCAN is 6.53 eV, and the vacancy leaves no level deep in it, and no free electrons or holes. Its filled levels lie up to about 0.2 eV above the valence band, so any electrons that it frees lie there or lower.", "A learned potential (PET-OMat) gave DFT its first guesses, and found no other low minimum by pushing the atoms around this vacancy. From the undistorted crystal, DFT reached the same energy. Also relaxed: O1, 0.55 eV higher (its largest move is O's 0.46 Å, its shortest new contact is P–P at 2.27 Å and its highest filled level lies about 0.3 eV above the valence band); O2, 0.57 eV higher (its largest move is P's 0.21 Å and its highest filled level lies about 1.3 eV above the valence band); O4, 0.85 eV higher (its largest move is P's 0.22 Å and its highest filled level lies about 1.4 eV above the valence band)."]}, "run_times": {"this_property": ["The learned potential PET-OMat, relaxations of a supercell with a vacancy (95 atoms, 4 defect positions): 2.2 min on 16 vCPUs (AMD EPYC).", "r²SCAN relaxation in a fixed cell, 7 runs (9 k-points): from 18 s (96 atoms, 5 steps) to 2.8 min (95 atoms, 7 steps) on 16 vCPUs, summing to 8.8 min.", "r²SCAN single point, 17 runs (95 atoms): from 19 s to 2.5 min (both of those: 9 k-points, spin-polarised) on 16 vCPUs, summing to 13 min.", "r²SCAN single point, 2 runs (24 atoms): 9 s (36 k-points) and 14 s (72 k-points) on 4 vCPUs (Intel Xeon).", "Together these used 6.3 vCPU-hours.", "Its runs, timed or not, include those on the perfect crystal, but not any shared ones behind its element's energy."]}}